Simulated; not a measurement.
{"formula": "V4W3Ru2", "space_group": "P-3m1", "property": "Mössbauer parameters", "of": {"nucleus": "99Ru"}, "method": {"name": "r²SCAN", "program": "dft", "known_error": "In our tests its isomer shifts missed 11 measured ones by 0.06 mm/s on average, of a range of 1.9."}, "notes": ["The parameters are for atoms at rest. Velocities are for the γ ray of 89.4 keV. The coupling is eQVzz, for the excited level's tabulated quadrupole moment Q of +231 mb (Stone, IAEA, INDC(NDS)-0833, 2021).", "The isomer shift is against Ru metal, from the density at the nucleus by a straight line that is fitted to the measured shifts of 11 sites. Four of those are complex ions, which we calculated in salts of our own choice. We haven't compared this nucleus's calculated couplings with measured ones.", "Spin–orbit coupling is left out, which can move the gradients at and beside W. In our tests it moved some heavy elements' by next to nothing, and Bi's in Bi₂Se₃ by over half."], "caution": "Some of these results are doubtful; see the notes after them.", "structure": {"cell": {"a": 4.302, "c": 7.93}, "sites": [["V", "2c", 0, 0, 0.3307], ["V", "2d", "1/3", "2/3", 0.107], ["W", "1a", 0, 0, 0], ["W", "2d", "1/3", "2/3", 0.442], ["Ru", "2d", "1/3", "2/3", 0.782]], "relaxed_in": "r²SCAN", "starting_structure": "a calculated one from the Alexandria database"}, "values": {"sites": {"Ru": {"isomer_shift_mm_per_s": 0.12, "quadrupole_coupling_mm_per_s": -0.01}}}, "ground_state": {"method": "r²SCAN", "program": "dft", "energy_above_hull_meV_per_atom": 59, "magnetic_order": "none"}, "notes_on_the_results": {"notes": ["At Ru, a coarser mesh of k-points changes the quadrupole coupling by 0.01 mm/s.", "So its gradient, in 10²¹ V/m², isn't given as a value: Vzz = −0.085 along c (along its bonds to V and W) and η = 0.", "By Löwdin's projections, Ru's d orbitals hold 7.25 electrons, and dxy + dx²−y² − (dxz + dyz)/2 − dz² is +0.04, with z along the axis of Vzz. These counts move charge from anions to cations, so they compare only between sites with like neighbours, and to about 0.03 electron. A positive imbalance makes Vzz more positive, but uneven p orbitals, which aren't counted, often outweigh it."]}, "run_times": {"this_property": ["r²SCAN single point with electric field gradients, 2 runs (9 atoms): 15 s (1,800 k-points) and 20 s (3,600 k-points) on 16 vCPUs (AMD EPYC).", "r²SCAN single point (9 atoms, 972 k-points): 31 s on 4 vCPUs (AMD EPYC).", "Together these used 11 vCPU-minutes."]}}